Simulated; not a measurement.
{"title": "H* + H* → H₂(g), at two neighbouring top atoms (Ga–H and Ga–H) on H-covered GaN(0001), with one Mg atom in the nearest like top site that isn't bonded to the site", "sort": "recombinative desorption", "process": "epitaxy on GaN from the vapour, or its doping, pretreatment or contamination", "equation": "H* + H* → H₂(g)", "surface": "H-covered GaN(0001), with one Mg atom in the nearest like top site that isn't bonded to the site: the face that ends in Ga. Three top atoms in four bear H. The site is two neighbouring top atoms (Ga and Ga), which each bear H. In the equation, * marks a group on the surface.", "series": [{"series": "recombinative desorption, as a guest atom changes (reaction: H* + H* → H₂(g); crystal: GaN; face: (0001); cover of the other sites: H; at two neighbouring top atoms (Ga–H and Ga–H), with one top atom in four uncovered)", "what_changes": "a guest atom", "here": "with one Mg atom in the nearest like top site that isn't bonded to the site"}, {"series": "recombinative desorption, as the reaction changes (crystal: GaN; face: (0001); cover of the other sites: H; site: two neighbouring top atoms; a guest atom: with one Mg atom in the nearest like top site that isn't bonded to the site)", "what_changes": "the reaction", "here": "H* + H* → H₂(g), at two neighbouring top atoms (Ga–H and Ga–H), with one top atom in four uncovered"}], "method": {"slab": "The slab has 8 atomic layers, and was built at the bulk's r²SCAN+rVV10 lattice constants. Its lowest two layers are held, as is the underside's ending of H on three dangling bonds in four and BF₃ on the fourth. The top's reconstruction and cover were chosen, and weren't tested against others. For this record DFT relaxed all but the 45 held atoms of the slab's 126 (Ga₄₇MgB₃N₄₈H₁₈F₉), in a periodic cell of 11.01 by 11.01 Å at 120° (1.05 nm²) that is 25 Å high.", "dft": "Plane-wave PAW DFT in our DFT code, with a cutoff of 570 eV (around which the plane waves fade out), a 2×2 mesh of k-points shifted from Γ by 0.5 and 0.5 of a step, Gaussian smearing of 0.02 eV and a dipole correction. Each gas is one molecule in a box, at the same cutoff. Structures were converged on r²SCAN+rVV10's own forces, to 0.03 eV/Å unless a doubt says otherwise, by our optimiser, in which a learned potential only chooses the next point. Each energy is then a single point with a search for lower electronic states, magnetic ones included. The values in HSE06-D3(BJ), rev-vdW-DF2 and RPBE are such single points on r²SCAN+rVV10's structures, and not those methods' own minima or saddles. RPBE has no dispersion term, so can put a state that dispersion binds, as it does a large adsorbed molecule, far too high.", "search": "Paths were searched with the potential PET-MAD (PET-MAD-S 1.6, learned from r²SCAN without spin), with D3(BJ) added. From 1 choice of reacting atoms it relaxed 97 poses with the bonds half made, tried to climb from 3 of them to saddles, and drove the bonds from 10 other starts, and found 10 paths, repeats included. One of the lowest paths was then tried in DFT. Each saddle has a negative curvature in DFT, and was followed down on both sides. A lower path, or another reaction altogether, may exist.", "zero_point_terms": "They are harmonic, from the vibrations of 11 atoms at and around the reacting bonds, with all the others held. Each is for r²SCAN+rVV10's own states, and needn't suit a method whose value is between others.", "warnings": "The optimiser's points go through the program's interface for dynamics, which can warn of a trajectory's energy whenever the search jumps to an unrelated structure. A real change of electronic state at a given structure shows against its single point, and is then listed as a doubt."}, "known_errors": ["This sort of step missed our check against measurements. Against 6 measured barriers to the desorption of H₂ from Si, Ge and diamond, and of HCl and HBr from Ge, with zero-point terms added and the lowest of our mechanisms for each, r²SCAN+rVV10 was off by 0.33 eV on average (15% of their mean size), and too high in 4. On the same structures the error was 0.34 eV (15%) in HSE06-D3(BJ), 0.43 eV (19%) in rev-vdW-DF2, 0.49 eV (21%) in RPBE. Of 8 differences over 0.3 eV between those cases, r²SCAN+rVV10 had the right sign in 8, and was off by 0.63 eV (39%) on average. Most of the references rest on desorption peaks with an assumed prefactor, and are uncertain by about 15%. The largest misses, on diamond, are each for one mechanism. ", "In 94 random steps of this kind, a second search with two to four times the tries found a path more than 0.1 eV lower, or one with no barrier, in 6, where barriers averaged 1.0 eV. Six slower ones hadn't ended, and neither search can find a mechanism that wasn't among its routes.", "On our structures, mostly of non-metals, VASP's single points repeated 133 of r²SCAN+rVV10's barriers to 0.008 eV on average (1% of their mean size), and 159 reaction energies to 0.012 eV (1%). A finer k-mesh moved such values by under 0.01 eV on average (under 1%), and by 0.17 eV at most.", "Energies are electronic ones, extrapolated to no smearing, with no zero-point, thermal or entropy terms and no spin–orbit coupling. They hold for this slab and coverage, and the slab's size wasn't varied for this case."], "doubts": ["Some of these results are doubtful; see the notes after them."], "reacting_bonds": {"site_and_mechanism": "the two groups join and leave", "bonds_to_form": ["H125–H126"], "bonds_to_break": ["Ga6–H125", "Ga3–H126"]}, "outcome": "One saddle was found on the path.", "values": [{"quantity": "barrier, for a later part of the step, with further reactions", "definition": "The energy of the saddle less that of the surface before the step. The path itself starts 0.41 eV above the latter, and no barrier between those two was calculated. It isn't that of the equation as written, since other bonds have changed too (in the surface before the step, H119–H124 formed).", "eV": {"r²SCAN+rVV10": 0.87, "HSE06-D3(BJ)": 0.98, "rev-vdW-DF2": 0.88, "RPBE": 1.03}, "agreement": "The slab's 3 methods with dispersion span 0.11 eV, or 13% of r²SCAN+rVV10's value.", "zero_point_term_to_add_eV": {"r²SCAN+rVV10": -0.13}}, {"quantity": "reverse barrier, for a part of the step", "definition": "The energy of the saddle less that of the path's end.", "eV": {"r²SCAN+rVV10": 0.8, "HSE06-D3(BJ)": 0.92, "rev-vdW-DF2": 0.79, "RPBE": 0.91}, "agreement": "The slab's 3 methods with dispersion span 0.13 eV, or 16% of r²SCAN+rVV10's value.", "zero_point_term_to_add_eV": {"r²SCAN+rVV10": -0.1}}, {"quantity": "reaction energy, with further reactions", "definition": "The energy of the products apart less that of the surface before the step. It's negative where the step releases energy. The surface after is the lowest of 2 relaxed forms. It isn't that of the equation as written, since other bonds have changed too (in the surface before the step, H119–H124 formed).", "eV": {"r²SCAN+rVV10": 0.27, "HSE06-D3(BJ)": 0.28, "rev-vdW-DF2": 0.23, "RPBE": 0.08}, "agreement": "The slab's 3 methods with dispersion agree on the sign, and span 0.05 eV, or 19% of r²SCAN+rVV10's value. RPBE, without dispersion, has the same sign as r²SCAN+rVV10.", "zero_point_term_to_add_eV": {"r²SCAN+rVV10": -0.12}}, {"quantity": "reaction energy before anything leaves, with further reactions", "definition": "The energy of the path's end less that of the surface before the step. It isn't that of the equation as written, since other bonds have changed too (in the surface before the step, H119–H124 formed).", "eV": {"r²SCAN+rVV10": 0.07, "HSE06-D3(BJ)": 0.06, "rev-vdW-DF2": 0.09, "RPBE": 0.13}, "agreement": "The slab's 3 methods with dispersion agree on the sign, and span 0.03 eV. RPBE, without dispersion, has the same sign as r²SCAN+rVV10.", "zero_point_term_to_add_eV": {"r²SCAN+rVV10": -0.02}}, {"quantity": "desorption energy of what leaves", "definition": "The energy of the products apart less that of the path's end. It includes the surface's relaxation afterwards, and no barrier to it was searched for.", "eV": {"r²SCAN+rVV10": 0.21, "HSE06-D3(BJ)": 0.23, "rev-vdW-DF2": 0.14, "RPBE": -0.04}, "agreement": "The slab's 3 methods with dispersion agree on the sign, and span 0.09 eV, or 43% of r²SCAN+rVV10's value. RPBE, without dispersion, has the opposite sign to r²SCAN+rVV10.", "zero_point_term_to_add_eV": {"r²SCAN+rVV10": -0.09}}], "notes": ["No rate is given, since the barrier or the vibrations that were calculated don't support one."], "states": {"about": "All of these are r²SCAN+rVV10's, unless a key names another method. An atom's number is its place in the cell, and a bonded neighbour is any atom within about 1.3 times the sum of the covalent radii, which at a saddle can be a mere contact. Energies count from the surface before the step, with any arriving gas far away. An imaginary wavenumber is from DFT's curvature along a direction that the optimiser's model gave, so its size is a lower limit. Stiff vibrations are the harmonic ones above 1300 cm⁻¹, of the atoms around the reacting bonds alone. Atoms' moments are Hirshfeld's. A slab's gap and edges are those of the whole thin slab at its k-points, surface states and underside included, so they aren't the material's own. Those points omit Γ, so they can overstate even the slab's gap, and serve only to compare states. Where a molecule has no bound empty level, its LUMO is a state of its box. The dipole is the whole cell's, and is positive where its positive end is on top.", "in_order": [{"state": "the surface before the step", "is": "a minimum", "energy_eV": 0.0, "lengths_Å": {"H125–H126": 3.21, "Ga6–H125": 1.56, "Ga3–H126": 1.55}, "stiff_vibrations_per_cm": [1940, 1976, 4235], "bonded_neighbours_Å": {"Ga3": "H126 1.55, N17 1.96, N15 1.98, N13 1.98", "Ga6": "H125 1.56, N16 1.95, N17 1.95, N20 1.99", "H125": "Ga6 1.56", "H126": "Ga3 1.55"}, "bader_charges_e": {"Ga3": 1.49, "Ga6": 1.5, "H125": -0.4, "H126": -0.38}, "moments_muB": {"cell": 1.0, "Ga12": 0.55}, "gap_eV": {"r²SCAN+rVV10": 1.26, "HSE06-D3(BJ)": 1.77}, "band_edges_from_the_vacuum_eV": {"r²SCAN+rVV10": {"highest_filled": -4.84, "lowest_empty": -3.58}, "HSE06-D3(BJ)": {"highest_filled": -5.03, "lowest_empty": -3.26}}, "dipole_e_Å": 0.93}, {"state": "the path's start", "is": "a minimum", "energy_eV": 0.41, "lengths_Å": {"H125–H126": 3.24, "Ga6–H125": 3.54, "Ga3–H126": 1.55}, "other_bonds_since_the_reactants": "Ga1–H125, Ga6–H119 and Ga12–H124 formed, and H119–H124 parted"}, {"state": "the saddle", "is": "a saddle", "energy_eV": 0.87, "lengths_Å": {"H125–H126": 1.89, "Ga6–H125": 3.07, "Ga3–H126": 1.6}, "angles_deg": {"Ga6–H125–H126": 79, "Ga3–H126–H125": 97}, "imaginary_wavenumber_per_cm": 480, "stiff_vibrations_per_cm": [1702, 1934, 1955], "bonded_neighbours_Å": {"Ga3": "H126 1.60, N17 1.94, N13 1.96, N15 1.96", "Ga6": "H119 1.55, N16 1.95, N17 1.96, N20 1.98", "H125": "Ga1 1.77", "H126": "Ga3 1.60"}, "bader_charges_e": {"Ga3": 1.52, "Ga6": 1.5, "H125": -0.11, "H126": -0.33}, "moments_muB": {"cell": 1.0, "H125": 0.36, "Ga1": 0.13, "N13": 0.12}, "gap_eV": {"r²SCAN+rVV10": 0.51, "HSE06-D3(BJ)": 1.22}, "dipole_e_Å": 0.87, "other_bonds_since_the_reactants": "Ga1–H125, Ga6–H119 and Ga12–H124 formed, and H119–H124 parted"}, {"state": "the path's end", "is": "a minimum", "energy_eV": 0.07, "lengths_Å": {"H125–H126": 0.76, "Ga6–H125": 4.07, "Ga3–H126": 3.42}, "stiff_vibrations_per_cm": [1920, 1937, 4209], "bonded_neighbours_Å": {"Ga3": "N17 1.97, N13 1.99, N15 1.99", "Ga6": "H119 1.56, N16 1.95, N17 1.95, N20 1.99", "H125": "H126 0.76", "H126": "H125 0.76"}, "bader_charges_e": {"Ga3": 1.11, "Ga6": 1.5, "H125": 0.01, "H126": 0.0}, "moments_muB": {"cell": 1.0, "Ga3": 0.56}, "gap_eV": {"r²SCAN+rVV10": 1.34, "HSE06-D3(BJ)": 1.86}, "dipole_e_Å": 0.93, "other_bonds_since_the_reactants": "Ga6–H119 and Ga12–H124 formed, and H119–H124 parted"}, {"state": "the surface after the step", "is": "a minimum", "stiff_vibrations_per_cm": [1936, 1949], "bonded_neighbours_Å": {"Ga3": "N17 1.97, N13 1.99, N15 1.99", "Ga6": "H119 1.56, N17 1.95, N16 1.95, N20 1.99"}, "bader_charges_e": {"Ga3": 1.12, "Ga6": 1.5}, "moments_muB": {"cell": 1.0, "Ga3": 0.57}, "gap_eV": {"r²SCAN+rVV10": 1.26, "HSE06-D3(BJ)": 1.78}, "band_edges_from_the_vacuum_eV": {"r²SCAN+rVV10": {"highest_filled": -4.94, "lowest_empty": -3.68}, "HSE06-D3(BJ)": {"highest_filled": -5.13, "lowest_empty": -3.35}}, "dipole_e_Å": 0.85, "other_bonds_since_the_reactants": "Ga6–H119 and Ga12–H124 formed, and H119–H124 parted"}, {"state": "the leaving gas", "is": "a molecule of H₂", "lengths_Å": {"H125–H126": 0.74}, "stiff_vibrations_per_cm": [4427], "bonded_neighbours_Å": {"H125": "H126 0.74", "H126": "H125 0.74"}, "bader_charges_e": {"H125": 0.0, "H126": 0.0}, "homo_lumo_gap_eV": {"r²SCAN+rVV10": 10.91, "HSE06-D3(BJ)": 11.49}}]}, "structures": {"about": "Positions in Å of the reacting groups and the atoms that hold them, with the vacuum along +z. The slab is periodic in its plane, so two bonded atoms may be printed a cell apart. The minima and saddles are r²SCAN+rVV10's.", "the path's start": "Ga1 3.65 -0.02 16.51; Ga3 0.94 1.58 16.52; Ga6 3.64 3.17 16.51; N13 1.81 -0.01 15.77; N15 -0.91 1.57 15.75; N16 4.47 1.59 15.75; N17 1.82 3.18 15.76; N20 4.60 4.75 15.76; H119 3.69 3.23 18.06; H125 3.69 -0.01 18.06; H126 0.88 1.61 18.06", "the saddle": "Ga1 3.60 0.02 16.23; Ga3 0.96 1.58 16.44; Ga6 3.63 3.19 16.51; N13 1.76 -0.04 15.68; N15 -0.89 1.58 15.79; N16 4.49 1.61 15.77; N17 1.82 3.19 15.76; N20 4.60 4.75 15.76; H119 3.69 3.24 18.06; H125 2.93 0.50 17.80; H126 1.29 1.42 18.00", "the path's end": "Ga1 3.64 -0.01 16.08; Ga3 0.93 1.61 16.51; Ga6 3.63 3.18 16.51; N13 1.79 -0.02 15.76; N15 -0.91 1.57 15.76; N16 4.50 1.60 15.77; N17 1.82 3.20 15.77; N20 4.60 4.74 15.77; H119 3.69 3.18 18.07; H125 3.83 -0.42 18.41; H126 3.39 0.19 18.42"}, "notes_on_the_results": {"doubts": ["As relaxed, the path's start differs from the surface as it was built and described: it has gained 2 Ga–H bonds and has lost 1 Ga–H bond and 1 Mg–H bond.", "As relaxed, the surface differs from the surface as it was built and described: it has lost 1 Ga–H bond.", "As the surface before the step was relaxed, H119–H124 formed, and Ga12–H124 parted, so it may differ from its description.", "The path's start lies 0.41 eV above the surface before the step. No path up to it was converged, so a higher saddle may lie there.", "At the path's start Ga6–H125 parted already. No saddle was located for that, and one may lie higher.", "A rough scan along part of the path rose 0.31 eV above every state that is given. Scans can overshoot, but a higher saddle may have been missed.", "By the saddle, Ga12–H124 formed too. The equation doesn't show that, and the energies include it.", "The program warned of the electronic state or energy of the path's start (unconfirmed state)."]}, "run_times": ["relaxations with the learned potential PET-MAD and D3(BJ) (126 atoms): 52 s on 8 vCPUs (AMD EPYC).", "search for the step's paths with the learned potential PET-MAD and D3(BJ) (126 atoms): 1,336 s on 16 vCPUs (AMD EPYC).", "r²SCAN+rVV10 relaxation in our DFT code, with the learned potential PET-MAD choosing the steps, 3 runs (124 to 126 atoms): 703 to 1,593 s each on 16 vCPUs (AMD EPYC, Intel Xeon).", "r²SCAN+rVV10 single point in our DFT code, with a search for lower electronic states, 6 runs (124 to 126 atoms): 294 to 1,312 s each on 16 vCPUs (AMD EPYC).", "r²SCAN+rVV10 search for saddles and their ends in our DFT code, with the learned potential PET-MAD choosing the steps (126 atoms): 6,942 s on 16 vCPUs (AMD EPYC).", "r²SCAN+rVV10 relaxation of a molecule in our DFT code, with the learned potential PET-MAD choosing the steps (2 atoms): 30 s on 8 vCPUs (AMD EPYC).", "r²SCAN+rVV10 single point of a molecule in our DFT code, with a search for lower electronic states (2 atoms): 33 s on 8 vCPUs (AMD EPYC).", "rev-vdW-DF2 single point of a molecule in our DFT code, with a search for lower electronic states (2 atoms): 18 s on 8 vCPUs (Intel Xeon).", "RPBE single point of a molecule in our DFT code, with a search for lower electronic states (2 atoms): 9 s on 8 vCPUs (Intel Xeon).", "HSE06-D3(BJ) single point of a molecule in our DFT code, with a search for lower electronic states (2 atoms): 18 s on 8 vCPUs (Intel Xeon).", "rev-vdW-DF2 single point in our DFT code, with a search for lower electronic states (126 atoms): 296 s on 16 vCPUs (AMD EPYC).", "RPBE single point in our DFT code, with a search for lower electronic states (126 atoms): 256 s on 16 vCPUs (AMD EPYC).", "HSE06-D3(BJ) single point in our DFT code, with a search for lower electronic states (126 atoms): 23 s on one H200.", "rev-vdW-DF2 single points on 3 structures in our DFT code, with a search for lower electronic states (126 atoms): 473 s on 16 vCPUs (AMD EPYC).", "RPBE single points on 3 structures in our DFT code, with a search for lower electronic states (126 atoms): 331 s on 16 vCPUs (AMD EPYC).", "HSE06-D3(BJ) single points on 3 structures in our DFT code, with a search for lower electronic states (126 atoms): 74 s on one H200.", "r²SCAN+rVV10 force constants by finite differences in our DFT code, 4 runs (124 to 126 atoms): 1,505 to 5,118 s each on 16 vCPUs (AMD EPYC, Intel Xeon).", "r²SCAN+rVV10 force constants by finite differences in our DFT code (2 atoms): 42 s on 8 vCPUs (Intel Xeon)."]}